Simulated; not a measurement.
{"formula": "CoZnSn", "space_group": "Cmcm", "property": "magnetic ground state among collinear orders", "method": {"name": "r²SCAN", "program": "dft", "known_error": "On metals of V to Ni other than oxides and halides in our tests, it told rightly whether a magnet has a net moment or is an antiferromagnet in 82 of 96, made strong magnets' net moments 14% too large on average, and gave moments to 13 of 22 that have no magnetic order. Its competing phases and elements may have used any of our builds. Put on one zero, their energies agreed within 0.13 meV per atom in nine of ten, but about one magnetic run in fifty ended in another state."}, "notes": ["The moments are spins alone, and a site's is that within a sphere whose radius is about 0.4 of its atom's shortest bond.", "The values with spin–orbit coupling rest on a further run, with no atom moved and the spins started along c. All the others leave it out.", "r²SCAN puts the magnetic metals Cr, Fe and Co too low in energy beside many of their compounds, so one that has been made can seem unstable, most of all where that element is among its competing phases. r²SCAN puts grey tin, the reference for Sn, about 0.1 eV per atom too far below white tin, the metal (against the real difference in Mehl et al., arXiv:2010.07168). So a metal's formation energy can be about 0.1 eV too high for each Sn atom, as our fit to measured intermetallics also finds, with a wide scatter. That changes its energy above the hull only where elemental Sn is a competing phase.", "Plain r²SCAN's moments in the antiferromagnetic metals that we tested were about right where the measured ones are large, but 1 to 2 μB too high where those are about 2 μB or less. Plain r²SCAN also gives moments, small or large, to many metals that have no magnetic order."], "caution": "Some of these results are doubtful; see the notes after them.", "values": {"magnetic_order": "antiferromagnetic", "kind_of_order_is_decided_in_this_method": true, "net_moment_μB_per_formula_unit": 0.0, "site_moments_μB": {"Co": [0.98, -0.98]}, "with_spin_orbit": {"sizes_of_spin_moments_μB": {"Co": 0.96}}, "without_it_on_the_same_k_points": {"sizes_of_spin_moments_μB": {"Co": 0.96}}, "list_of_orders": [{"order": "the ground state's order (spins opposed in all of the Co–Co pairs at 3.00 Å, all at 3.89 Å and half at 4.38 Å)", "energy_meV_per_magnetic_atom": -42}, {"order": "spins opposed in all of the Co–Co pairs at 3.00 Å, none at 3.89 Å and all at 4.38 Å (0.7 μB on Co)", "energy_meV_per_magnetic_atom": -17.1}, {"order": "spins opposed in all of the Co–Co pairs at 3.00 Å, none at 3.89 Å and none at 4.38 Å (0.5 μB on Co)", "energy_meV_per_magnetic_atom": -6.9}, {"order": "spins opposed in half of the Co–Co pairs at 3.00 Å, all at 3.89 Å and half at 4.38 Å (0.6 μB on Co)", "energy_meV_per_magnetic_atom": -6.1}, {"order": "no moments", "energy_meV_per_magnetic_atom": 0}]}, "structure": {"cell": {"a": 3.896, "b": 9.106, "c": 5.175}, "sites": [["Co", "4c", 0, 0.4132, 0.25], ["Zn", "4a", 0, 0, 0], ["Sn", "4c", 0, 0.7049, 0.25]], "relaxed_in": "r²SCAN", "starting_structure": "a calculated one from the Alexandria database"}, "ground_state": {"method": "r²SCAN", "program": "dft", "energy_above_hull_meV_per_atom": 88}, "notes_on_the_results": {"notes": ["By their coarse meshes of k-points, the list's energies can be several meV off.", "Spins are opposed in all of the Co–Co pairs at 3.03 Å and in all at 3.90 Å. The spins form alternating (112) layers, 2.1 Å apart.", "This is the lowest state found from 11 collinear starts. The list's distances and energies, per Co, are from rougher runs with fewer k-points, on the structure relaxed from parallel spins. With the two compared states relaxed and with the full k-points, this state lies 49 meV per Co below the state without moments. The list leaves out further states, from −3.3 up."]}}